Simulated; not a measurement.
{"formula": "PrCrTeO6", "space_group": "P-31c", "property": "surface energy and band edges", "of": {"face": "(1 0 -1 0)", "termination": "Cr (out of CrTe), with half a plane of O at 0.19 Å, half a plane of O at 1.35 Å, Te (out of CrTe) at 1.49 Å and Pr2O4 at 2.98 Å beneath it as cut"}, "method": {"name": "r²SCAN+U (U = 1 eV on Cr) on a slab, with HSE06 for the band edges that are marked so", "program": "our DFT code", "known_error": "Magnets with a gap are untested, and on ten faces of other crystals ionisation energies were on average 0.8 eV too low in r²SCAN and 0.4 eV off in HSE06, and up to 1.7 and 1.1 too low. No slab in those tests had a U."}, "notes": ["The slab was started in the crystal's magnetic order, and no other was tried at the face.", "The band edges are the crystal's own, and leave out the face's states in the gap.", "The moments are sizes, for each element's outermost atoms, however deep those lie. Each is within a sphere whose radius is about 0.4 of its atom's shortest bond, so a change in that bond at the face changes the value by that alone.", "The cut isn't flat, but goes round some atoms.", "The cut breaks 7.5 Cr–O (1.99 Å) and 7.5 Pr–O (2.43 Å) bonds per nm², for the two new faces together.", "With a U, the d or f electrons at a face may have several states, and no other was sought.", "The band edges leave out the 4f levels of Pr, which may really lie in the gap and set the ionisation energy or the affinity.", "The slab is bare and stoichiometric. A learned potential (PET-OMat) chose its cut and starting positions, from which r²SCAN+U relaxed it, with its middle held. A reconstruction may have been missed.", "The values leave out spin–orbit coupling.", "The remaining notes are on the crystal's structure and ground state.", "Pr is calculated as trivalent, with its 4f electrons held in the core, so their moment and levels are left out. Its PAW file is pslibrary's, regenerated with an added f projector that was set by agreement with VASP.", "Pr's filled 4f level can really lie above the anions' bands, and narrow the gap greatly.", "In our tests on oxides, the gap in r²SCAN with a U missed measured ones by 0.5 eV on average, and was about as often too wide as too narrow.", "The ground state's values with spin–orbit coupling are our DFT code's without it, plus the changes that VASP finds in r²SCAN+U, since our DFT code can't add it with our PAW files that hold 4f electrons in the core.", "r²SCAN+U can choose the wrong magnetic order, or give one to a crystal that really has none."], "structure": {"cell": {"a": 5.167, "c": 10.298}, "sites": [["Pr", "2b", 0, 0, 0], ["Cr", "2c", "1/3", "2/3", 0.25], ["Te", "2d", "2/3", "1/3", 0.25], ["O", "12i", 0.0089, 0.3747, 0.6452]], "relaxed_in": "r²SCAN+U (U = 1 eV on Cr)", "starting_structure": "a calculated one from the Materials Project", "slab": {"atoms": 108, "thickness_A": 26.8, "surface_cell": {"a": 5.17, "b": 10.3, "gamma": 90.0}}}, "values": {"surface_energy_J_per_m2": 1.37, "ionisation_energy_eV": 5.85, "electron_affinity_eV": 2.69, "ionisation_energy_hse06_eV": 6.72, "electron_affinity_hse06_eV": 2.28, "gap_at_face_eV": 2.11, "filled_surface_states_above_valence_top_eV": 0.14, "empty_surface_states_below_conduction_bottom_eV": 0.9, "tensile_surface_stress_averaged_over_directions_N_per_m": -0.2, "outer_atoms_move_out_from_slab_middle_A": {"Cr": -0.26}, "moment_within_spheres_of_topmost_atoms_μB": {"Cr": 2.29}, "their_moment_within_spheres_in_the_crystal_μB": {"Cr": 2.43}}, "ground_state": {"method": "r²SCAN+U", "program": "our DFT code", "energy_above_hull_meV_per_atom": 0, "magnetic_order_without_4f_moments": "antiferromagnetic"}, "run_times": {"this_property": ["The learned potential PET-OMat, first guess at the structure, which DFT may not use (36 atoms): 7 s on 4 vCPUs (Intel Xeon).", "The learned potential PET-OMat, screening and relaxations of candidate slabs, 4 runs: from 2.6 min (at most 96 atoms, 1 face) to 14 min (at most 200 atoms, 9 faces) on 16 vCPUs, summing to 23 min.", "Our DFT code, r²SCAN+U relaxation in a fixed cell, 5 runs (spin-polarised, cell with vacuum): from 51 s (36 atoms, 8 k-points, 7 steps) to 4.7 min (108 atoms, 10 k-points, 6 steps) on 16 vCPUs, summing to 13 min.", "Our DFT code, r²SCAN+U single point, 8 runs (spin-polarised): from 21 s (36 atoms, 36 k-points) to 3.8 min (72 atoms, 18 k-points, cell with vacuum) on 16 vCPUs (AMD EPYC), summing to 14 min.", "Our DFT code, r²SCAN+U single point, 2 runs (36 atoms, spin-polarised): 57 s (24 k-points) and 3.1 min (90 k-points) on 4 vCPUs (Intel Xeon 6975P-C).", "Our DFT code, r²SCAN+U single point with band energies, 4 runs (spin-polarised): from 14 s (36 atoms, 18 k-points, bands at 1 k-point) to 4.3 min (108 atoms, 18 k-points, bands at 22 k-points, cell with vacuum) on 16 vCPUs (AMD EPYC), summing to 8.7 min.", "Our DFT code, HSE06 single point with band energies (36 atoms, 18 k-points, bands at 4 k-points, spin-polarised): 8.5 min on 16 vCPUs (AMD EPYC).", "Our DFT code, HSE06 single point, 2 runs (72 atoms, spin-polarised, cell with vacuum): 70 min (6 k-points) and 3.7 h (8 k-points) on 32 vCPUs (AMD EPYC).", "Together these used 174 vCPU-hours.", "These runs were for 3 cuts of its faces together."]}}